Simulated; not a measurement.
{"formula": "CoNiPdPt", "space_group": "I-4m2", "property": "magnetic moments under pressure", "method": {"name": "r²SCAN, from cells of slightly less and more volume with the shape and atoms relaxed, at 0 K", "program": "dft", "known_error": "In our tests of r²SCAN on three strongly magnetic metals, the net moment's fall with pressure was within 12% of the measured one in two of them, but three times too small in YFe₂, and in 29 crystals whose d ln m/d ln V was 1 or more, another meta-GGA found no magnetic order in half, and typically differed by a factor of two in the rest."}, "notes": ["The values leave out spin–orbit coupling.", "The remaining notes are on the crystal's structure and ground state.", "r²SCAN puts the magnetic metals Cr, Fe and Co too low in energy beside many of their compounds, so one that has been made can seem unstable, most of all where that element is among its competing phases.", "r²SCAN can give a metal moments that are too large, or that the real one lacks, and can choose the wrong order."], "values": {"log_moment_slope_with_log_volume": 0.24, "hydrostatic_bulk_modulus_GPa": 205}, "structure": {"cell": {"a": 3.893, "c": 6.981}, "sites": [["Co", "2a", 0, 0, 0], ["Ni", "2b", 0, 0, 0.5], ["Pd", "2c", 0, 0.5, 0.25], ["Pt", "2d", 0, 0.5, 0.75]], "relaxed_in": "r²SCAN", "starting_structure": "a calculated one from the Alexandria database"}, "ground_state": {"method": "r²SCAN", "program": "dft", "energy_above_hull_meV_per_atom": 25, "magnetic_order": "ferromagnetic"}, "notes_on_the_results": {"notes": ["With 2% less and more volume (steps of 0.02 in ln V), and the shape and atoms relaxed, in the same magnetic order, the pressure changes by +4.32 and −3.90 GPa, which is a bulk modulus of 205 GPa. Each 1% of volume changes a by 0.36% and c by 0.29%.", "The integral of the spin density's size, which is 1.07 μB per atom, changes by −0.50% when squeezed and by +0.47% when stretched, so d ln m/d ln V is 0.24. The net moment changes by −0.015 and +0.014 μB per formula unit."]}, "run_times": {"this_property": ["r²SCAN relaxation in a fixed cell, 7 runs (4 atoms, 3,888 k-points, spin-polarised, 1 step): 12 to 41 s each on 16 vCPUs, summing to 3.5 min."]}}